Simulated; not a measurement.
{"formula": "KGdGeSe4", "space_group": "P2_1", "property": "effective masses", "method": {"name": "r²SCAN+rVV10 without spin–orbit coupling or phonons, as the bare bands' conductivity masses, averaged over each edge's carriers at 300 K", "program": "The DFT code and BoltzTraP2 26.3.1", "known_error": "We have no test on magnets, whose masses depend strongly on the functional."}, "notes": ["A carrier's mass is the harmonic mean over directions.", "The distance to the next band is the least at one k-point, among the states within 0.1 eV of the edge.", "Spin–orbit coupling on its heavy atoms can change the masses markedly.", "The moments are held in their order, which a real crystal may have lost at 300 K. Another order, even of nearly the same energy, can halve or double a heavy mass.", "Coordinates of k are in the reciprocal axes of the conventional cell.", "The remaining notes are on the crystal's structure and ground state.", "The gap in r²SCAN+rVV10 is typically 20 to 30% too narrow, by our tests.", "r²SCAN+rVV10 can choose the wrong magnetic order, or give one to a crystal that really has none."], "caution": "The crystal's structure or ground state is in some doubt; see the notes after the results.", "structure": {"cell": {"a": 6.752, "b": 6.983, "c": 8.825, "beta": 107.96}, "sites": [["K", "2a", 0.2509, 0, 0.4398], ["Gd", "2a", 0.2685, 0.994, 0.9465], ["Ge", "2a", 0.2802, 0.529, 0.1784], ["Se", "2a", 0.0658, 0.5943, 0.9183], ["Se", "2a", 0.0787, 0.533, 0.349], ["Se", "2a", 0.4638, 0.2709, 0.7723], ["Se", "2a", 0.4904, 0.2536, 0.2118]], "relaxed_in": "r²SCAN+rVV10", "starting_structure": "a calculated one from the Open Quantum Materials Database"}, "values": {"electron_mass_mₑ": 1.2, "electron_masses_by_direction_mₑ": {"along b": 0.51, "at 3° from a": 2.5, "at 3° from the normal to the ab plane": 18}, "electron_density_of_states_mass_mₑ": 3.0, "effective_density_of_conduction_states_at_300_K_per_cm3": 1.3e+20, "conduction_bottom_at": "zone-boundary point k = (0.5, 0, 0)", "distance_to_the_next_conduction_band_of_its_spin_eV": 0.16, "hole_mass_mₑ": 0.73, "hole_masses_by_direction_mₑ": {"along b": 0.28, "at 7° from a": 2.9, "at 7° from the normal to the ab plane": 8.1}, "hole_density_of_states_mass_mₑ": 1.6, "effective_density_of_valence_states_at_300_K_per_cm3": 5e+19, "valence_top_at": "Γ", "distance_to_the_next_valence_band_of_its_spin_eV": 0.07}, "ground_state": {"method": "r²SCAN+rVV10", "program": "dft", "energy_above_hull_meV_per_atom": 0, "magnetic_order": "antiferromagnetic", "kind_of_order_is_decided_in_this_method": false}, "notes_on_the_results": {"notes": ["The remaining notes are on the crystal's structure and ground state.", "The magnetic order is undecided, since the lowest states are too close to rank with confidence.", "The gap depends on the order: in r²SCAN+rVV10 and on the same k-points, another state, with a net moment of 7.0 μB per formula unit, has a gap that is 0.05 eV narrower."]}, "run_times": {"this_property": ["r²SCAN+rVV10 single point with band energies, 5 runs (14 atoms, 96 k-points, spin-polarised): from 2.4 min (bands at 265 k-points) to 4.1 min (bands at 320 k-points) on 16 vCPUs (Intel Xeon), summing to 16 min.", "BoltzTraP2, band interpolation and Boltzmann transport (14 atoms, 24 bands, 584 irreducible k-points): 17 s on 4 vCPUs (AMD EPYC).", "Together these used 4.4 vCPU-hours."]}}